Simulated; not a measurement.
{"formula": "SrIr2", "space_group": "Fd-3m", "property": "magnetic moments under pressure", "method": {"name": "r²SCAN, from cells of slightly less and more volume with the shape and atoms relaxed, at 0 K", "program": "dft", "known_error": "In our tests of r²SCAN on three strongly magnetic metals, the net moment's fall with pressure was within 12% of the measured one in two of them, but three times too small in YFe₂, and in 29 crystals whose d ln m/d ln V was 1 or more, another meta-GGA found no magnetic order in half, and typically differed by a factor of two in the rest."}, "notes": ["The values leave out spin–orbit coupling.", "The remaining notes are on the crystal's structure and ground state.", "A real form can lie above another if it is made at high pressure or temperature. DFT can also misrank two forms, as r²SCAN puts rutile above anatase, and hcp Co above bcc."], "caution": "The crystal's structure or ground state is in some doubt; see the notes after the results.", "structure": {"origin_choice": 2, "cell": {"a": 7.7}, "sites": [["Sr", "8a", 0.125, 0.125, 0.125], ["Ir", "16d", 0.5, 0.5, 0.5]], "relaxed_in": "r²SCAN", "starting_structure": "a calculated one from the Materials Project"}, "values": {"log_moment_slope_with_log_volume": 2.99, "hydrostatic_bulk_modulus_GPa": 160}, "measured": ["The measured bulk modulus is 148.7 GPa (quoted by Gutowska et al., arXiv:2108.03692, 2021).", "Crystals usually soften as they warm, so a modulus that is measured at room temperature tends to lie below the true one at 0 K.", "Measured: bulk modulus 148.7 GPa (cubic Laves phase C15 (MgCu2 type))."], "ground_state": {"method": "r²SCAN", "program": "dft", "energy_above_hull_meV_per_atom": 52, "magnetic_order": "ferromagnetic"}, "notes_on_the_results": {"notes": ["With 2% less and more volume (steps of 0.02 in ln V), and the shape and atoms relaxed, in the same magnetic order, the pressure changes by +3.34 and −3.04 GPa, which is a bulk modulus of 160 GPa.", "The integral of the spin density's size, which is 0.20 μB per atom, changes by −6.24% when squeezed and by +5.72% when stretched, so d ln m/d ln V is 2.99. The net moment changes by −0.027 and +0.025 μB per formula unit.", "The remaining notes are on the crystal's structure and ground state.", "The crystal lies 52 meV per atom above another structure of this formula, one from our own calculations in space group P4_132.", "DFT often gives a metal weak moments that the real one lacks, so this one's may not be real.", "Spin–orbit coupling takes the ground state's density of states at the Fermi level from 0.63 to 0.91 per eV per atom. So large a change may come from a sharp peak, and is then unreliable.", "Spin–orbit coupling takes the ground state's largest spin moment from 0.26 to 0.15 μB."]}, "run_times": {"this_property": ["r²SCAN relaxation in a fixed cell, 3 runs (6 atoms, 9×9×9 k-mesh, spin-polarised, 1 step): 6 to 8 s each on 16 vCPUs (AMD EPYC), summing to 20 s."]}}